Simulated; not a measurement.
{"defect": "a dangling bond on C, backed by three C (a C on a Si site of the top layer)", "passivant": "H", "place": "1.1 Å into the 4H-SiC from interface 1, the Si face, (0001), of 4H-SiC under SiO₂", "stack": "SiO₂ on the polar faces of 4H-SiC (model 4)", "series": ["one dangling bond's passivants (at H183, a dangling bond on C, backed by three C (a C on a Si site of the top layer)) in a stack of SiO₂ on the polar faces of 4H-SiC (model 4), by the passivant", "H on the dangling bonds in a stack of SiO₂ on the polar faces of 4H-SiC (model 4)"], "model": "The clean cell has 280 atoms and is 11.1 × 11.1 Å in the plane. It repeats 15 Å of 4H-SiC and 11 Å of amorphous SiO₂, with no vacuum. In the plane the 4H-SiC has r²SCAN's lattice constant (a = 3.078 Å). The film is one small, fully bonded network of about 2.3 g/cm³, which stands in for the glass. Interface 1 has 11 Si–O bonds to the film, with one C adatom on a hollow between three Si (the H3 site) and one C atom on a Si site of the top plane. Interface 2 has six C–Si and three C–O bonds to the film. The cell is one of 48 networks that were annealed by switching bonds under a model of springs, with eight H atoms on chosen sorts of site. The learned potential PET-MAD relaxed the lowest, and r²SCAN chose among eight for a low energy, a clean gap, a small field in the channel and a usual density. The cell was aged until 47 anneals and pushes with PET-MAD proposed nothing that r²SCAN put 0.01 eV lower. r²SCAN then relaxed its atoms and its period. A real interface has many local structures, and this is only one.", "method": "Plane-wave PAW DFT in our DFT code, with waves that fade out about a cutoff of 510 eV and end at 561, the one k-point (¼, ¼, ¼) and 0.01 eV of Gaussian smearing. The meta-GGA r²SCAN and the screened hybrid HSE06 each relaxed all the atoms, at a fixed lattice. The learned potential PET-MAD, which knows no charge, relaxed 11 starts of the bare defect and 13 with the passivant, and proposed their forms. Rough neutral single points, and then the relaxed states' orbitals, suggested which charges could be stable with the Fermi level between about -1.6 and 4.7 eV on HSE06's scale below. No charge past ±4 was tried, nor past ±2 in a cell that differs from the clean one only by an O atom or an added H. r²SCAN relaxed the likeliest forms, and any that were built by rule, with the charge +1, 0 or −1 when bare and +2 or 0 with the passivant. In each charge that the passivated one held, it also relaxed any new form among the lowest two that another learned potential found from those forms and 32 or more distortions. HSE06 relaxed the lowest of them, and further starts. Each charge's lowest state was then solved again with a free spin and a search for lower electronic states. A charge counts only if it stays at the defect, and its periodic images are removed by this study's own solution of Komsa and Pasquarello's model for layered dielectrics. The single points are only of the charges that HSE06 holds. So small a cell can't show a shallow level. A layer's band edges are calculated apart, in the same functional on a k-mesh, and lined up by the potential at its inner atoms. They are the bulk material's, and lack a thin layer's confinement, though a monolayer's are those of the lone sheet. A crystal's have r²SCAN's shift from spin–orbit coupling, which nothing else has, and a glass's lie in the tails of its bands. No energy has vibrations or temperature.", "known_errors": "Against 10 measured activation energies of H₂'s reaction with dangling bonds and of the H's loss, with zero-point terms, HSE06 was 0.35 eV off on average (16% of their size). That missed our marks, but beat predicting no change between like cases. The others' mean misses were: HISS 0.36 eV (17%), r²SCAN 0.39 eV (18%). At the Si and Ge of a channel, its barriers counted from H₂ in the gas were on average 0.33 eV too low (21%), and its energies to free an H atom 0.48 eV too high (18%). Some of the measured barriers count from H₂ dissolved in the oxide, which could move that first error by 0.1 eV (6%) either way. Those are all in Si, SiGe, SiC or SiO₂, and no other material's, passivant's or step's energy was checked. r²SCAN's anharmonic X–H stretches were on average 2.6% from 12 measured ones, some of them on free surfaces. That failed our check, as it did no better between like cases than predicting no change. Against 10 measured levels of dangling bonds at Si and SiC under SiO₂, HSE06 was 0.58 eV off on average (28% of the gap). That failed our check, as it did no better between like cases than predicting no change. On Si its +1/0 levels were on average 0.31 eV too low (28%), and its 0/−1 levels 0.13 eV too high (12%). On SiC those of a C adatom over a second-layer C, which may not be the measured centre, were 2.01 eV too high (62%). On the hollow site, which was tried afterwards, its +1/0 level was 0.43 eV too low (13%), and its 0/−1 level 0.92 eV too high (28%). Against 46 measured levels of main-group defects in bulk crystals, placed in the middle of such stacks' channels, HSE06 gave a value for 43, and was 0.13 eV off on average (7% of the gap). That missed our marks, but beat predicting no change between like cases. Against 24 measured levels of transition metals placed likewise, HSE06 was 0.18 eV off on average (13% of the gap). That passed our check. Against 9 measured levels in insulators, which are less surely assigned, HSE06 gave a value for 7, and was 0.54 eV off on average (8% of the insulator's calculated gap), mostly too low. That missed our marks, but beat predicting no change between like cases. Against 36 measured valence offsets at insulators, HSE06 was 0.73 eV off on average (36% of their size), mostly too low. That missed our marks, but beat predicting no change between like cases. HSE06's isotropic hyperfine couplings were a median of 22% from 9 measured ones. That missed our marks, but beat predicting no change between like cases. This stack's HSE06 barrier for holes from 4H-SiC into amorphous SiO₂, at its (0001) face, is 0.30 eV (11%) under the median of 4 laboratories' measurements, which span 1.1 eV. This stack's HSE06 barrier for electrons from the valence edge of 4H-SiC into amorphous SiO₂, at its (0001) face, is 1.05 eV (18%) under one laboratory's measurement. A 4×4 k-mesh moved r²SCAN's formation energies of seven defects by up to 0.03 eV (about 1%) in a stack on Si that is 12 Å wide, and a Si vacancy's by 0.18 eV (about 5%) in one of 11 Å. The search for forms had one round unless the method says two, and it can miss a lower one, above all in a glass. After one round, a harder search put some charge over 0.1 eV lower in r²SCAN in 18 of 70 random defects, by 0.55 eV on average (19% of those formation energies) and up to 1.3. After two, a third round did so in 8 of 50 others, by 0.47 eV on average (23% of those formation energies) and up to 1.0. A state with fewer than two unpaired electrons had our DFT code's light search for lower electronic states, and its standard one lowered none of 180 such states. In 139 defects, VASP's r²SCAN levels on the same structures differed by 0.02 eV on average (0.8% of the first layer's HSE06 gap). In 73 cases drawn at random, a wider search from another seed found a passivated form over 0.1 eV lower in r²SCAN for 21, by up to 3.44 eV (74% of its binding energy). In 69 cases, VASP's r²SCAN binding energy on the same structures differed by 0.03 eV on average (0.5%).", "notes": ["The passivated site is the clean stack's own, which was built round this H.", "In each charge the search preferred forms in which the passivant stays as a cap on that atom. One with other bonds can be lower.", "The lone interstitial: In HSE06's charge +1 it brings the new bonds C103–H281 and Si115–H281. In HSE06's charge −1 it brings the new bonds Si112–H281, Si114–H281, Si115–H281 and Si145–H281.", "Bare: At a level outside the gap of 4H-SiC, one of the two charges would in time give its carrier to those bands. It stays at the defect here, since this thin cell's gap is wider or its own atoms hold it.", "With the passivant: Other charges were tried only in r²SCAN, which gave none that HSE06 took up. This cell can't show a shallow level.", "The interstitial H that some binding energies count from isn't at the named place in every charge. In HSE06 its charge −1 lies 5.1 Å into the 4H-SiC."], "conventions": "Edges, levels and orbitals count from each functional's own valence edge of 4H-SiC, where that layer comes nearest to the bare defect, though a lone interstitial inside that layer counts from the edge at its own place. A built-in field makes that edge vary with depth, which moves any energy that changes the charge. A binding energy is what it takes to remove the passivant, and a reaction energy is negative where passivation gives energy off. An energy at an edge or at mid-gap has the Fermi level there in 4H-SiC, and each defect in its lowest held charge. Atoms keep their numbers in the clean stack, added ones follow those, and z runs across the layers. Each near atom is at its periodic image nearest the defect, so a bond may cross the cell's edge. An IAO charge is an atom's charge in our DFT code's intrinsic atomic orbitals.", "band_edges_eV": {"HSE06": {"4H-SiC": {"valence": 0.0, "conduction": 3.13}, "amorphous SiO₂": {"valence": -2.52, "conduction": 4.95}}, "HISS": {"4H-SiC": {"valence": 0.0, "conduction": 3.67}, "amorphous SiO₂": {"valence": -2.87, "conduction": 5.67}}, "TASK": {"4H-SiC": {"valence": 0.0, "conduction": 2.96}, "amorphous SiO₂": {"valence": -2.3, "conduction": 6.19}}, "r²SCAN": {"4H-SiC": {"valence": 0.0, "conduction": 2.6}, "amorphous SiO₂": {"valence": -2.1, "conduction": 4.26}}, "G₀W₀ from HSE06, in the bulk crystal, on HSE06's scale, with no like correction to the defect's levels": {"known_error": "G₀W₀'s edges aren't shown to be better than the hybrids'. It has no vertex terms or vibrations, its gap of Si is 1.41 eV, or 26% over the 1.12 measured at room temperature, and a start from r²SCAN made seven crystals' gaps 6 to 15% narrower.", "4H-SiC": {"valence": -0.68, "conduction": 3.01}}}, "binding_energy_eV": {"against a free H atom": {"with both in charge 0": {"HSE06": 4.08, "HISS": 4.13, "r²SCAN": 4.06}, "at the valence edge": {"HSE06": 2.6, "HISS": 2.46, "r²SCAN": 3.01}, "at mid-gap": {"HSE06": 4.08, "HISS": 4.13, "r²SCAN": 4.06}, "at the conduction edge": {"HSE06": 4.08, "HISS": 4.13, "r²SCAN": 4.06}}, "against interstitial H, as found at one place 7.2 Å into the 4H-SiC": {"at the valence edge, where HSE06 gives that the charge +1": {"HSE06": 0.98, "r²SCAN": 1.75}, "at mid-gap, where HSE06 gives that the charge +1": {"HSE06": 4.03, "r²SCAN": 4.09}, "at the conduction edge, where HSE06 gives that the charge −1": {"HSE06": 2.88, "r²SCAN": 2.91}}}, "reaction_energy_at_mid-gap_eV": {"exchanging atoms with H₂ molecules": {"HSE06": -1.81, "HISS": -1.87, "r²SCAN": -1.72}}, "effect on the gap of 4H-SiC": {"bare, it has a deep level in the gap; with the passivant, it is neutral across the gap": ["HSE06", "HISS", "r²SCAN"]}, "lowest_held_charges_as_the_Fermi_level_rises_through_that_gap": {"bare": {"HSE06": ["+1", "0"], "HISS": ["+1", "0"], "TASK": ["+1", "0"], "r²SCAN": ["+1", "0"]}, "passivated": {"HSE06": ["0"], "HISS": ["0"], "r²SCAN": ["0"]}}, "charge_transition_levels_eV": {"bare": {"+1/0": {"HSE06": 1.48, "HISS": 1.66, "TASK": 1.17, "r²SCAN": 1.05}, "0/−1": {"HSE06": 3.35, "HISS": 3.95, "TASK": 3.08, "r²SCAN": 2.87}}, "passivated": "No deep level was found."}, "agreement_of_the_functionals": {"spread_of_the_binding_energy_at_mid-gap": "0.07 eV, or 2% of HSE06's binding energy", "all_give_the_reaction_with_the_elements_one_sign": true, "all_give_one_effect_on_the_gap": true}, "bare_at_mid-gap_in_HSE06": [{"charge": "0", "net_spin_moment_mu_B": 1, "atoms": [{"atom": "C169", "bonds_angstrom": {"C153": 1.575, "C152": 1.575, "C155": 1.578}, "bond_angles_degrees": [117.2, 117.7, 117.8], "iao_charge": 0.01, "iao_charge_in_the_clean_stack": -0.1}], "largest_move_of_a_host_atom_angstrom": {"within 5 Å": 0.17, "beyond": 0.01}, "hirshfeld_spins": {"C169": 0.57}, "hyperfine_couplings_MHz": [{"atom": "C169", "isotope": "C-13", "isotropic": 177.4, "principal_values": [105.4, 105.4, 321.3]}, {"atom": "Si137", "isotope": "Si-29", "isotropic": -73.7, "principal_values": [-85.5, -68.0, -67.5]}, {"atom": "Si140", "isotope": "Si-29", "isotropic": -73.6, "principal_values": [-85.3, -68.1, -67.5]}, {"atom": "C153", "isotope": "C-13", "isotropic": -19.7, "principal_values": [-21.7, -20.1, -17.3]}], "localised_orbitals": [{"eV": 1.12, "spin": "up", "filling": 1.0, "share_on_the_near_atoms": 0.83, "largest_shares": {"C169": 0.44}}], "included_correction_for_periodic_images_eV": 0.0}], "passivated_in_HSE06": [{"charge": "0", "net_spin_moment_mu_B": 0, "atoms": [{"atom": "C169", "bonds_angstrom": {"H183": 1.092, "C152": 1.638, "C153": 1.638, "C155": 1.641}, "bond_angles_degrees": [105.1, 105.3, 105.5, 113.0, 113.3, 113.6], "iao_charge": -0.1, "iao_charge_in_the_clean_stack": -0.1}, {"atom": "H183", "bonds_angstrom": {"C169": 1.092}, "iao_charge": 0.19, "iao_charge_in_the_clean_stack": 0.19}], "distances_across_the_defect_angstrom": {"C169–H183": 1.09}, "largest_move_of_a_host_atom_angstrom": {"within 5 Å": 0.0, "beyond": 0.01}, "included_correction_for_periodic_images_eV": 0.0, "near_atoms_angstrom": {"C169": [0.01, -0.01, -0.55], "H183": [-0.01, 0.01, 0.55], "C153": [-1.13, 1.08, -1.01], "C152": [-0.37, -1.54, -0.97], "C155": [1.54, 0.43, -0.96], "Si167": [-2.91, 0.7, -0.36], "Si170": [-0.83, 2.87, -0.45], "Si173": [2.05, 2.19, -0.43], "Si166": [-2.1, -2.16, -0.46], "Si177": [0.84, -2.92, -0.35], "Si172": [2.96, -0.72, -0.31], "O225": [-2.89, 0.43, 1.28], "O233": [1.88, 2.31, 1.19], "O241": [-0.96, 2.85, 1.18], "O264": [-2.27, -2.14, 1.19], "Si140": [1.7, 0.48, -2.87], "Si137": [-0.4, -1.7, -2.89], "Si138": [-1.25, 1.2, -2.91], "C124": [0.02, -0.01, -3.55]}}], "hydrogen's_vibrations_in_r²SCAN": {"charge": "0", "stretches_with_only_that_bond's_atoms_moving_per_cm": [{"bond": "C169–H183", "length_angstrom": 1.093, "with_H": {"harmonic": 3031, "anharmonic_fundamental": 2902}, "with_D": {"harmonic": 2226, "anharmonic_fundamental": 2156}}], "harmonic_modes_of_its_H_with_all_other_atoms_held_per_cm": [1203, 1209, 2918], "their_zero_point_energy_eV": {"H": 0.33, "D": 0.234}}, "charges_tried_and_not_held_with_the_passivant": {"r²SCAN": {"+2": "a hole lay in the stack's own filled states, wholly or in part"}}, "run_times": ["r²SCAN relaxation in our DFT code, 26 runs (279 to 281 atoms): 35 to 208 s each on 16 vCPUs (AMD EPYC, Intel Xeon, Intel Xeon 6975P-C).", "search of the defect's forms with the learned potential PET-MAD, 4 runs (279 to 281 atoms): 244 to 665 s each on 16 vCPUs (AMD EPYC, Intel Xeon).", "r²SCAN single point with a search for lower states in our DFT code, 8 runs (279 to 281 atoms): 85 to 285 s each on 16 vCPUs (AMD EPYC, Intel Xeon).", "r²SCAN rough single points on the proposed forms in our DFT code, 10 runs (279 to 281 atoms): 32 to 112 s each on 16 vCPUs (AMD EPYC, Intel Xeon).", "HSE06 relaxation in our DFT code, 8 runs (280 to 281 atoms): 176 to 930 s each on 16 vCPUs (AMD EPYC, AMD EPYC 9755).", "HSE06 single point with a search for lower states in our DFT code, 7 runs (279 to 281 atoms): 32 to 41 s each on one H200.", "HSE06 relaxation in our DFT code, 3 runs (279 atoms): 14 to 23 s each on one H200.", "HISS single point with a search for lower states in our DFT code, 4 runs (279 to 280 atoms): 43 to 75 s each on one H200.", "TASK single point with a search for lower states in our DFT code, 4 runs (279 to 280 atoms): 117 to 280 s each on 16 vCPUs (AMD EPYC, Intel Xeon).", "relaxations with a learned potential, and not DFT, 7 runs (280 to 281 atoms): 6 to 11 s each on one shared H100.", "HSE06 single point with a search for lower states in our DFT code (280 atoms): 1,026 s on 32 vCPUs (Intel Xeon).", "HISS single point with a search for lower states in our DFT code (280 atoms): 1,158 s on 32 vCPUs (AMD EPYC 9755).", "r²SCAN displacements of hydrogen in our DFT code (280 atoms): 633 s on 16 vCPUs (AMD EPYC 9755).", "HSE06 relaxation in our DFT code (281 atoms): 17 s on one H100."]}